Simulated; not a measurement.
{"formula": "Sc8RhSn2", "space_group": "Immm", "property": "magnetic moments under pressure", "method": {"name": "r²SCAN, from cells of slightly less and more volume with the shape and atoms relaxed, at 0 K", "program": "dft", "known_error": "In our tests of r²SCAN on three strongly magnetic metals, the net moment's fall with pressure was within 12% of the measured one in two of them, but three times too small in YFe₂, and in 29 crystals whose d ln m/d ln V was 1 or more, another meta-GGA found no magnetic order in half, and typically differed by a factor of two in the rest."}, "notes": ["The values leave out spin–orbit coupling.", "The remaining notes are on the crystal's structure and ground state.", "r²SCAN can give a metal moments that are too large, or that the real one lacks, and can choose the wrong order."], "structure": {"cell": {"a": 5.064, "b": 6.564, "c": 14.759}, "sites": [["Sc", "4g", 0, 0.2518, 0], ["Sc", "4i", 0, 0, 0.1857], ["Sc", "8l", 0, 0.2414, 0.3696], ["Rh", "2b", 0, 0.5, 0.5], ["Sn", "4j", 0.5, 0, 0.3144]], "relaxed_in": "r²SCAN", "starting_structure": "a calculated one from the Alexandria database"}, "values": {"log_moment_slope_with_log_volume": 0.55, "hydrostatic_bulk_modulus_GPa": 73.0}, "ground_state": {"method": "r²SCAN", "program": "dft", "energy_above_hull_meV_per_atom": 77, "magnetic_order": "ferromagnetic"}, "notes_on_the_results": {"notes": ["With 2% less and more volume (steps of 0.02 in ln V), and the shape and atoms relaxed, in the same magnetic order, the pressure changes by +1.51 and −1.40 GPa, which is a bulk modulus of 73.0 GPa. Each 1% of volume changes a by 0.33%, b by 0.31% and c by 0.36%.", "The integral of the spin density's size, which is 0.54 μB per atom, changes by −1.20% when squeezed and by +0.98% when stretched, so d ln m/d ln V is 0.55. The net moment changes by −0.058 and +0.047 μB per formula unit."]}, "run_times": {"this_property": ["r²SCAN relaxation in a fixed cell, 6 runs (11 atoms, 432 k-points, spin-polarised): from 54 s (1 step) to 2.0 min (3 steps) on 16 vCPUs (Intel Xeon), summing to 9.4 min."]}}